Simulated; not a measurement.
{"formula": "Sc6IrCu2", "space_group": "Immm", "property": "Bader charges", "method": {"name": "r²SCAN, with Bader's analysis of the density", "program": "our DFT code", "known_error": "In our tests on over 100 crystals, our DFT code's and VASP's mean charges of an element differed by 0.01 e in the median, and by about 0.3 e at most, in perchlorates, where our DFT code's match a calculation with all the electrons."}, "notes": ["Sites are numbered by element in the order of the structure's list, and are given only where an element's atoms differ by 0.05 e or more.", "A Bader charge is not an oxidation state: in a salt it's usually smaller, and in an alloy it also counts how the atoms share the space.", "Our own script averages the atoms' charges, and gives any maximum of the density on a bond between two like atoms of a non-metal or metalloid to those atoms.", "Electrons between the atoms, as in an electride, count as an atom's unless the density has a maximum there.", "The values leave out spin–orbit coupling."], "caution": "Some of these results are doubtful; see the notes after them.", "values": {"mean_charges_e": {"Sc": null, "Ir": -3.39, "Cu": -1.73}, "charges_of_unlike_sites_e": {"Ir1": -3.23, "Ir2": -3.56, "Cu1": -1.68, "Cu2": -1.78}, "mean_basin_volumes_Å3": {"Sc": 13.9, "Ir": 38.3, "Cu": 24.1}, "electrons_outside_the_atoms_per_formula_unit": null}, "structure": {"cell": {"a": 8.808, "b": 8.756, "c": 9.07}, "sites": [["Sc", "8l", 0, 0.3284, 0.2807], ["Sc", "8m", 0.179, 0, 0.2603], ["Sc", "8n", 0.1907, 0.2549, 0], ["Ir", "2a", 0, 0, 0], ["Ir", "2d", 0.5, 0, 0.5], ["Cu", "4e", 0.3588, 0, 0], ["Cu", "4h", 0, 0.1295, 0.5]], "relaxed_in": "r²SCAN", "starting_structure": "a calculated one from the Alexandria database"}, "ground_state": {"method": "r²SCAN", "program": "our DFT code", "energy_above_hull_meV_per_atom": 47, "magnetic_order": "none"}, "notes_on_the_results": {"notes": ["The density has maxima away from the nuclei, whose 0.60 electrons per formula unit belong to no atom.", "Some are so faint that a small change of the density could remove them. Sc has +1.24 e with them and about +1.14 without, so its charge is not settled.", "The basins leave out 3% of the cell, where the density is under 0.001 electrons per bohr³ or belongs to no atom."]}, "run_times": {"this_property": ["Our DFT code, r²SCAN single point with Bader charges (18 atoms, 256 k-points): 16 s on 16 vCPUs (AMD EPYC)."]}}